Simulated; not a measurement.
{"property": "adsorption energy", "adsorbate": "SiH(NMe2)3", "adsorbate_name": "tris(dimethylamino)silane", "adsorbate_formula": "C6H19N3Si", "surface": "bare NiAl(110)", "series": ["Adsorption of the dimethylaminosilanes on bare NiAl(110), changing the number of amino groups", "Adsorption of SiH(NMe2)3 on bare silicides and aluminides, changing the compound"], "definition": "The energy of the slab with one adsorbate, less those of the relaxed clean slab and the free adsorbate, so that a negative one means binding. It has no zero-point, thermal or spin–orbit term.", "method": "Plane-wave PAW DFT, with a dipole correction and Gaussian smearing of 0.2 eV, extrapolated to none. r²SCAN+rVV10 relaxed the slabs at a cutoff of 570 eV with a shifted 2×2 mesh, and their energies are single points with a Γ-centred 3×3 mesh. rev-vdW-DF2 and vdW-DF2 each relaxed the lowest structure and its references again, with no search of its own (so a looser form may be lower in it) and with the slab scaled to its own lattice, at 510 eV (570 for vdW-DF2). The free adsorbate is in a box, at Γ with 0.01 eV of smearing, relaxed from a conformer that the learned potential OrbMol chose. The DFT code's cutoffs are the middle of a smooth edge, and its single points have its search for lower electronic states. The slab's runs have no spin.", "slab": "The slab was cut from the bulk crystal, with 4 atomic layers. The lowest 2 are held at the bulk's places. Its cell has 32 Ni and 32 Al, and one adsorbate on one side, which is 1.08 per nm².", "search": "The learned potential PET-MAD with D3 and another learned potential proposed poses from 240 starts and 48 further moves. DFT took a few steps in 12 trials, and went on to relax 7. The search was for the whole molecule, and didn't look for its reactions, whose products may lie much lower. Starts were put in contact, so a barrier may lie between the gas and a structure here.", "known_errors": "Against 16 measured energies of NH₃ and small organic molecules on Cu, Ag, Au and Pt, r²SCAN+rVV10 failed our check. It missed them by 0.22 eV on average (31% of their mean), always binding too strongly, and changes between like cases by 0.22 eV (42%). The other methods' errors in the energies were 11% in rev-vdW-DF2, 34% in vdW-DF2 and 55% in RPBE (4 cases). None of those adsorbates had Si. Against the RPA on its own structures, on Cu, Ru, Mo and TiN, r²SCAN+rVV10 bound molecules more strongly by 0.42 eV on average (44%, in 38 cases), and atoms and radicals by 0.45 eV (12%, in 17). rev-vdW-DF2 did so by 21% and 13%. In 70 random cases, two searches that were at least as thorough as this one differed by over 0.05 eV in five (by up to 1.2 eV, or about 50%), and in a sixth only one of them found a minimum with the molecule whole. So a lower structure is missed in a few per cent or more. In 25 cases, 1.3 to 2 times the area moved the energy by 0.02 eV on average (1%), and 0.19 at most. On ten metallic faces two more held layers moved CO's and O's energies by 0.06 eV on average (2%), and by 0.13 at most.", "adsorption_energy_eV": {"r²SCAN+rVV10": -1.08, "rev-vdW-DF2": -0.98, "vdW-DF2": -0.51}, "agreement": "The 3 functionals agree on the sign. They span 0.57 eV, or 53% of r²SCAN+rVV10's value.", "lower_product_from_another_start": {"about": "So in r²SCAN+rVV10 the whole adsorbate is at best metastable. The barrier to this wasn't calculated and may be high, and other products may lie lower.", "binding": "It is split into C6H18N3Si (bonded to the surface's Al and Ni) and H (bonded to the surface's Ni). Within the adsorbate 1 Si–H bond opened.", "energy_from_the_same_zero_eV": {"r²SCAN+rVV10": -2.2, "rev-vdW-DF2": -1.93, "vdW-DF2": -0.6}}, "log10_of_the_desorption_rate_per_s": {"about": "Only an estimate, which takes the binding energy for the barrier. Its prefactor of 1e16 per second is assumed, and could be off by two or three powers of ten. Each 0.1 eV of error in the energy is about another, and r²SCAN+rVV10 mostly binds too strongly, so the true rate is probably higher, and may lie outside the range. A reaction may come first.", "150 °C": {"r²SCAN+rVV10": 3, "range_over_the_functionals": [3, 10]}, "300 °C": {"r²SCAN+rVV10": 7, "range_over_the_functionals": [7, 12]}}, "in_r²SCAN+rVV10": {"geometry": {"about": "A bond here is a distance within 0.4 Å of the sum of two covalent radii, or 0.3 Å with H.", "binding": "2 of its N are each bonded to 1 Al of the surface.", "bonds_to_the_surface": {"adsorbate N (which had bonds to 2 C and 1 Si) to surface Al": {"ang": [2.28, 2.29], "bond_index_ICOBI": [0.32, 0.31]}}, "height_of_its_lowest_N_over_the_outermost_Al_and_Ni_ang": 2.6, "its_most_changed_bonds_free_and_adsorbed_ang": {"Si–N": [[1.713, 1.781], [1.718, 1.784], [1.716, 1.715]], "C–N": [[1.448, 1.488], [1.449, 1.488], [1.446, 1.48], [1.447, 1.481]], "Si–H": [[1.49, 1.467]]}, "largest_move_in_the_slab_but_for_H_ang": {"Al": 0.23}, "shortest_distance_to_its_periodic_images_ang": 4.34}, "parts_of_the_energy_eV": {"straining_the_slab": 0.22, "straining_the_adsorbate": 0.75, "between_its_periodic_images_without_the_slab": -0.01, "joining_the_two_in_those_shapes": -2.04}, "rVV10's_term_within_the_whole_eV": -0.73, "bader_charges_e": {"net_on_the_adsorbate's_atoms": -0.21, "at_its_closest_bonds_before_and_after": {"adsorbate N (which had bonds to 2 C and 1 Si)": [-1.53, -1.58], "surface Al": [1.51, 1.72]}}, "dipole_of_the_free_adsorbate_debye": 0.69, "work_function_clean_and_covered_eV": [4.87, 2.65], "other_relaxed_structures": [{"binding": "1 of its N is bonded to 1 Al of the surface.", "closest_bonds": ["adsorbate N (which had bonds to 2 C and 1 Si) to surface Al, 2.28 Å"], "energy_from_the_same_zero_eV": -0.94}, {"binding": "1 of its H is bonded to 1 Ni of the surface.", "closest_bonds": ["adsorbate H (which had bonds to 1 Si) to surface Ni, 1.70 Å"], "energy_from_the_same_zero_eV": -0.86}, {"binding": "Its H is near enough to the surface's Al for a long or partial bond.", "closest_bonds": ["adsorbate H (which had bonds to 1 Si) to surface Al, 2.07 Å"], "energy_from_the_same_zero_eV": -0.82}], "structure": {"about": "In Å, from the slab's nearest atom, with z along the outward normal.", "cell_ang": [[11.43, 0.0, 0.0], [-5.715, 8.082, 0.0], [0.0, 0.0, 27.0]], "adsorbate": ["Si -1.44 -0.85 2.85", "H -1.44 -2.21 2.31", "C -4.04 -0.91 2.74", "N -2.92 -0.04 2.29", "C -3.20 1.32 2.80", "H -4.05 -0.99 3.84", "H -3.94 -1.91 2.29", "H -4.98 -0.49 2.40", "H -2.42 2.02 2.50", "H -3.32 1.32 3.89", "H -4.13 1.68 2.34", "C 1.16 -0.91 2.74", "N 0.05 -0.04 2.28", "C 0.32 1.33 2.79", "H 1.07 -1.91 2.30", "H 1.18 -0.97 3.83", "H 2.11 -0.49 2.39", "H 0.41 1.33 3.88", "H -0.45 2.02 2.46", "H 1.27 1.67 2.36", "C -1.43 0.03 5.54", "N -1.43 -1.03 4.56", "C -1.37 -2.35 5.17", "H -1.47 1.01 5.07", "H -0.52 -0.01 6.17", "H -2.29 -0.06 6.22", "H -2.23 -2.52 5.82", "H -1.36 -3.13 4.40", "H -0.46 -2.46 5.77"], "nearest_atoms_of_the_slab": ["Al 0.00 0.00 0.00", "Al -2.88 0.00 0.00", "Ni -1.44 -2.02 -0.42", "Ni -4.29 -2.03 -0.44", "Ni 1.41 -2.03 -0.45", "Ni -4.30 2.01 -0.44", "Ni 1.42 2.01 -0.44", "Al 2.86 0.00 -0.29", "Al -5.74 0.00 -0.29", "Ni -1.44 2.01 -0.44", "Al -0.02 4.04 -0.26", "Al -2.87 4.04 -0.25", "Al 0.00 -4.05 -0.25", "Al -2.87 -4.05 -0.25", "Ni 4.27 -2.03 -0.43"]}}, "as_the_other_functionals_relaxed_it": {"rev-vdW-DF2": {"lattice_longer_by_percent": 0.8, "binding": "1 of its N is bonded to 1 Al of the surface.", "bond_from_its_N_to_Al_ang": 2.32}, "vdW-DF2": {"lattice_longer_by_percent": 2.8, "binding": "No atom of it is within bonding distance of the surface, and it has no ordinary hydrogen bond.", "distance_from_its_N_to_Al_ang": 3.0}}, "orbital_levels_from_the_vacuum_eV": {"about": "An empty level within 1.2 eV of the vacuum is left out.", "r²SCAN+rVV10": {"free_adsorbate": {"highest_filled": -4.91}}}, "runs_below": "They are those on the slab with its adsorbate, and any that ran out of memory. The references' had like inputs, and are left out with their warnings. The first steps were stopped after six on purpose, which the DFT code can call a failure.", "run_times": ["relaxations with a learned potential, and not DFT (93 atoms): 31 s on one shared H100.", "search for poses with the learned potential PET-MAD-S 1.6.0 and D3 (93 atoms): 1,149 s on 16 vCPUs (AMD EPYC).", "r²SCAN+rVV10 first steps from several poses in the DFT code, 4 runs (93 atoms): 227 to 860 s each on 8 vCPUs (AMD EPYC, Intel Xeon).", "r²SCAN+rVV10 relaxation, 7 runs (93 atoms): 47 to 932 s each on 8 vCPUs (AMD EPYC, Intel Xeon).", "r²SCAN+rVV10 single point, 5 runs (93 atoms): 216 to 538 s each on 8 vCPUs (AMD EPYC, Intel Xeon).", "rev-vdW-DF2 relaxation, 2 runs (93 atoms): 157 to 566 s each on 8 vCPUs (AMD EPYC).", "rev-vdW-DF2 single point, 2 runs (93 atoms): 74 to 107 s each on 8 vCPUs (Intel Xeon).", "vdW-DF2 relaxation, 2 runs (93 atoms): 198 to 521 s each on 8 vCPUs (Intel Xeon).", "vdW-DF2 single point, 2 runs (93 atoms): 123 to 150 s each on 8 vCPUs (Intel Xeon)."]}